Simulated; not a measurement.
{"formula": "Ca2GeI6", "space_group": "P-31m", "property": "relaxed structure and formation energy", "method": {"name": "r²SCAN+rVV10", "program": "our DFT code", "known_error": "On layered crystals in our tests, it missed measured formation enthalpies by 0.08 eV per atom and volumes by 1.9% on average. Its competing phases and elements may have used any of our builds. Put on one zero, their energies agreed within 0.13 meV per atom in nine of ten, but about one magnetic run in fifty ended in another state."}, "notes": ["A learned potential took the relaxation's first steps, and DFT finished it. No distortion of lower symmetry was looked for, except any that an order of spins or orbitals brings, so the crystal may be unstable against one.", "The values with spin–orbit coupling rest on a further run, with no atom moved. All the others leave it out. In our tests on six compounds, our DFT code and VASP differed by 0.01 eV per atom on average in the coupling's effect on the formation energy.", "The hull is built from a list of measured and predicted phases of these elements, in the same method. Most of those were relaxed by a learned potential and then loosely by DFT, which in a few left the potential's cell as it was.", "The formation energy is relative to fcc Ca, diamond Ge and solid I₂.", "Our list of phases has no other structure of this formula, so none was compared.", "The gap of a halide in r²SCAN+rVV10 is typically 25 to 35% too narrow, by our tests.", "With spin–orbit coupling a gap in r²SCAN+rVV10 is usually too narrow, so it needn't be nearer the real one than the gap without."], "values": {"formation_energy_eV_per_atom": -1.33, "energy_above_hull_meV_per_atom": 4, "cohesive_energy_eV_per_atom": 3.24, "band_gap_eV": 3.28, "gap_is_direct": true, "least_direct_gap_eV": 3.28, "density_g_per_cm3": 4.35, "volume_Å3_per_atom": 38.75, "magnetic_order": "none", "formation_energy_with_spin_orbit_eV_per_atom": -1.313, "band_gap_with_spin_orbit_eV": 3.16, "least_direct_gap_with_spin_orbit_eV": 3.16, "dimensions_of_bonding": 2, "is_polar": false, "nearest_neighbours_Å": {"Ge–I": 3.02, "Ca–I": 3.12}, "neighbours": {"Ca": "6 I at 3.12 Å [CaI₆ octahedron]", "Ge": "6 I at 3.02 Å [GeI₆ octahedron]", "I": "1 Ge at 3.02 Å and 2 Ca at 3.12 Å"}, "lowest_mixture_of_other_formulas": [{"formula": "CaI2", "space_group": "P-3m1", "share_of_atoms": 0.667, "formation_energy_eV_per_atom": -1.849, "structure_is_from": "the Materials Project"}, {"formula": "GeI2", "space_group": "R-3m", "share_of_atoms": 0.333, "formation_energy_eV_per_atom": -0.307, "structure_is_from": "the Materials Project"}], "energy_above_that_mixture_meV_per_atom": 4}, "structure": {"cell": {"a": 7.613, "c": 6.947}, "sites": [["Ca", "2c", "1/3", "2/3", 0], ["Ge", "1a", 0, 0, 0], ["I", "6k", 0.3231, 0, 0.2526]], "relaxed_in": "r²SCAN+rVV10", "before_relaxation": {"source": "a calculated one from the Alexandria database", "space_group": "P-31m", "cell": {"a": 7.744, "c": 7.679}, "sites": [["Ca", "2c", "1/3", "2/3", 0], ["Ge", "1a", 0, 0, 0], ["I", "6k", 0.3228, 0, 0.2279]]}}, "notes_on_the_results": {"notes": ["Through its 6 I, Ca shares edges with 3 Ca and 3 Ge. Through its 6 I, Ge shares edges with 6 Ca.", "The strongest bonds, judged by their lengths, form layers, and the shortest contact between those is I–I at 4.23 Å.", "No moments survive from a start with parallel spins.", "The band gap is direct, at A. The conduction bands are as low at a point near k = (0.43, 0.13, 0.33), to within 0.01 eV. Here k is in the reciprocal axes of the conventional cell."]}, "run_times": {"relaxation_and_ground_state": ["The learned potential PET-MAD, first guess at the structure, which DFT may not use (9 atoms): 17 s on 4 vCPUs (AMD EPYC).", "Our DFT code, r²SCAN+rVV10 single point, 2 runs (9 atoms): 9 s (3×3×3 k-mesh) and 18 s (36 k-points, spin-polarised) on 4 vCPUs (AMD EPYC).", "Our DFT code, r²SCAN+rVV10 relaxation (9 atoms, 36 k-points, 6 steps): 14 s on 4 vCPUs (AMD EPYC).", "Our DFT code, r²SCAN+rVV10 relaxation (9 atoms, 150 k-points, 2 steps): 7 s on 16 vCPUs (AMD EPYC).", "Our DFT code, r²SCAN+rVV10 single point with band energies, 2 runs (9 atoms, 36 k-points): 13 s (bands at 14 k-points) and 20 s (bands at 38 k-points) on 4 vCPUs (AMD EPYC).", "Our DFT code, r²SCAN+rVV10+SOC single point with band energies, 2 runs (9 atoms, 3×3×3 k-mesh): 9 s (bands at 9 k-points) and 10 s (with a search for the band edges over many further k-points) on 16 vCPUs (AMD EPYC).", "Together these used 13 vCPU-minutes."]}}